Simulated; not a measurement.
{"title": "SiH₃CH₃(g) → SiH₃* + CH₃*, at the two atoms of one dimer (bare Ge and bare Ge) on otherwise H-covered Si(001)-2×1", "sort": "dissociative adsorption", "process": "epitaxy on Si from the vapour, or its doping, pretreatment or contamination", "equation": "SiH₃CH₃(g) → SiH₃* + CH₃*", "surface": "H-covered Si(001)-2×1: rows of dimers, eight to a cell. Each dangling bond bears H, except at the reacting site. The site is the two atoms of one dimer (Ge and Ge), which are bare. What it costs to uncover a site isn't counted. In the equation, * marks a group on the surface.", "molecules": ["methylsilane"], "series": [{"series": "dissociative adsorption, as the reaction changes (crystal: Si; face: (001)-2×1; cover of the other sites: H; at the two atoms of one dimer (bare Ge and bare Ge))", "what_changes": "the reaction", "here": "SiH₃CH₃(g) → SiH₃* + CH₃*"}, {"series": "dissociative adsorption, as the site's atoms change (reaction: SiH₃CH₃(g) → SiH₃* + CH₃*; crystal: Si; face: (001)-2×1; cover of the other sites: H; site: the two atoms of one dimer)", "what_changes": "the site's atoms", "here": "at the two atoms of one dimer (bare Ge and bare Ge)"}, {"series": "dissociative adsorption, as the site changes (reaction: SiH₃CH₃(g) → SiH₃* + CH₃*; crystal: Si; face: (001)-2×1; cover of the other sites: H; site's atoms: Ge and Ge)", "what_changes": "the site", "here": "at the two atoms of one dimer (bare Ge and bare Ge)"}], "method": {"slab": "The slab has 7 atomic layers, and was built at the bulk's r²SCAN+rVV10 lattice constants. Its lowest two layers are held, as is the underside's ending of H. The top's reconstruction and cover were chosen, and weren't tested against others. For this record DFT relaxed all but the 64 held atoms of the slab's 158 (Ge₂Si₁₁₀H₄₆), in a periodic cell of 15.37 by 15.37 Å at 90° (2.36 nm²) that is 27.5 Å high.", "dft": "Plane-wave PAW DFT in our DFT code, with a cutoff of 510 eV (around which the plane waves fade out), the single k-point (0.25, 0.25), Gaussian smearing of 0.02 eV and a dipole correction. Each gas is one molecule in a box, at the same cutoff. Structures were converged on r²SCAN+rVV10's own forces, to 0.03 eV/Å unless a doubt says otherwise, by our optimiser, in which a learned potential only chooses the next point. Each energy is then a single point with a search for lower electronic states, magnetic ones included. The values in HSE06-D3(BJ), rev-vdW-DF2, RPBE and ωB97M-V are such single points on r²SCAN+rVV10's structures, and not those methods' own minima or saddles. RPBE has no dispersion term, so can put a state that dispersion binds, as it does a large adsorbed molecule, far too high.", "search": "Paths were searched with the potential PET-MAD (PET-MAD-S 1.6, learned from r²SCAN without spin), with D3(BJ) added. From 2 choices of reacting atoms it relaxed 112 poses with the bonds half made, tried to climb from 18 of them to saddles, and drove the bonds from 10 other starts, and found 8 paths, repeats included. 4 of the lowest paths were then tried in DFT. The record gives one that runs downhill from the gas if there is one, and otherwise the lowest, preferring those without side reactions. Each saddle has a negative curvature in DFT, and was followed down on both sides. A lower path, or another reaction altogether, may exist. Any barrier between the gas and the path's start wasn't searched for in DFT.", "clusters": "A value “on a cluster” is the slab's in ωB97M-V, plus the named method's less ωB97M-V's on CH18Ge2Si8, which is cut from each structure around the reacting atoms, with H on its 12 cut bonds. A gas is its own cluster. Those runs are our DFT code's, all-electron and scalar-relativistic, with the functionals in x2c-TZVPPall with added diffuse functions, and with no counterpoise correction. CCSD(T) is on restricted Hartree–Fock orbitals, with a frozen core and frozen natural orbitals, in x2c-TZVPPall, and MP2 adds the step to x2c-QZVPPall with diffuse functions, without extrapolating. Whatever the cluster leaves out, such as most of a molecule's binding by dispersion, stays the hybrid's. As a test of the cut, the change from r²SCAN+rVV10 to ωB97M-V in the barrier differs by 0.05 eV between cluster and slab, or 3% of that value.", "zero_point_terms": "They are harmonic, from the vibrations of 14 atoms at and around the reacting bonds, with all the others held. Each is for r²SCAN+rVV10's own states, and needn't suit a method whose value is between others.", "warnings": "The optimiser's points go through the program's interface for dynamics, which can warn of a trajectory's energy whenever the search jumps to an unrelated structure. A real change of electronic state at a given structure shows against its single point, and is then listed as a doubt."}, "known_errors": ["This sort of step missed our check against measurements. Against 3 measured activation energies of hydrides' and HCl's sticking on Si(001) and Ge(001), with zero-point terms added and the lowest of our mechanisms for each, r²SCAN+rVV10 was off by 0.33 eV on average (98% of their mean size), and too low in each. On the same structures the error was 0.26 eV (77%) in HSE06-D3(BJ), 0.21 eV (62%) in rev-vdW-DF2, 0.19 eV (57%) in RPBE. An apparent activation energy of sticking is only a rough measure of the saddle's energy from the gas.", "In 94 random steps of this kind, a second search with two to four times the tries found a path more than 0.1 eV lower, or one with no barrier, in 6, where barriers averaged 1.0 eV. Six slower ones hadn't ended, and neither search can find a mechanism that wasn't among its routes.", "On our structures, mostly of non-metals, VASP's single points repeated 133 of r²SCAN+rVV10's barriers to 0.008 eV on average (1% of their mean size), and 159 reaction energies to 0.012 eV (1%). A finer k-mesh moved such values by under 0.01 eV on average (under 1%), and by 0.17 eV at most.", "Energies are electronic ones, extrapolated to no smearing, with no zero-point, thermal or entropy terms and no spin–orbit coupling. They hold for this slab and coverage, and the slab's size wasn't varied for this case."], "reacting_bonds": {"site_and_mechanism": "SiH₃ goes to a surface Ge atom and CH₃ to the other", "bonds_to_form": ["Si159–Ge11", "C160–Ge12"], "bonds_to_break": ["Si159–C160"]}, "outcome": "One saddle was found on the path.", "values": [{"quantity": "barrier", "definition": "The energy of the saddle less that of the adsorbed complex. The path itself starts 0.23 eV above the latter, and no barrier between those two was calculated.", "eV": {"r²SCAN+rVV10": 1.49, "CCSD(T) on a cluster": 1.54, "HSE06-D3(BJ)": 1.5, "rev-vdW-DF2": 1.46, "RPBE": 1.51, "ωB97M-V": 1.54}, "agreement": "The slab's 4 methods with dispersion span 0.08 eV, or 5% of r²SCAN+rVV10's value.", "zero_point_term_to_add_eV": {"r²SCAN+rVV10": -0.01}}, {"quantity": "saddle's energy from the gas", "definition": "The energy of the saddle less that of the reactants apart. It's negative where the saddle lies below the gas's level.", "eV": {"r²SCAN+rVV10": 1.01, "CCSD(T) on a cluster": 1.04, "HSE06-D3(BJ)": 0.9, "rev-vdW-DF2": 1.01, "RPBE": 1.7, "ωB97M-V": 0.97}, "agreement": "The slab's 4 methods with dispersion agree on the sign, and span 0.11 eV, or 11% of r²SCAN+rVV10's value. RPBE, without dispersion, has the same sign as r²SCAN+rVV10.", "zero_point_term_to_add_eV": {"r²SCAN+rVV10": 0.02}}, {"quantity": "reverse barrier", "definition": "The energy of the saddle less that of the path's end.", "eV": {"r²SCAN+rVV10": 2.74, "CCSD(T) on a cluster": 2.9, "HSE06-D3(BJ)": 2.77, "rev-vdW-DF2": 2.47, "RPBE": 2.66, "ωB97M-V": 2.82}, "agreement": "The slab's 4 methods with dispersion span 0.35 eV, or 13% of r²SCAN+rVV10's value.", "zero_point_term_to_add_eV": {"r²SCAN+rVV10": -0.01}}, {"quantity": "largest rise", "definition": "Each method's own largest rise from one state to a later one, between the reactants and the products, among the states that it calculated. In r²SCAN+rVV10 it's from the adsorbed complex to the saddle.", "eV": {"r²SCAN+rVV10": 1.49, "CCSD(T) on a cluster": 1.54, "HSE06-D3(BJ)": 1.5, "rev-vdW-DF2": 1.46, "RPBE": 1.7, "ωB97M-V": 1.54}, "agreement": "The slab's 4 methods with dispersion span 0.08 eV, or 5% of r²SCAN+rVV10's value.", "zero_point_term_to_add_eV": {"r²SCAN+rVV10": -0.01}}, {"quantity": "adsorption energy", "definition": "The energy of the adsorbed complex less that of the reactants apart. It's negative where the gas binds, before it reacts. Only places near the reacting sites were searched.", "eV": {"r²SCAN+rVV10": -0.48, "CCSD(T) on a cluster": -0.5, "HSE06-D3(BJ)": -0.6, "rev-vdW-DF2": -0.45, "RPBE": 0.19, "ωB97M-V": -0.57}, "agreement": "The slab's 4 methods with dispersion agree on the sign, and span 0.15 eV, or 31% of r²SCAN+rVV10's value. RPBE, without dispersion, has the opposite sign to r²SCAN+rVV10.", "zero_point_term_to_add_eV": {"r²SCAN+rVV10": 0.03}}, {"quantity": "reaction energy", "definition": "The energy of the path's end less that of the reactants apart. It's negative where the step releases energy. The product is the minimum in which this path ends, and may not be the lowest.", "eV": {"r²SCAN+rVV10": -1.73, "CCSD(T) on a cluster": -1.86, "HSE06-D3(BJ)": -1.87, "rev-vdW-DF2": -1.45, "RPBE": -0.96, "ωB97M-V": -1.85}, "agreement": "The slab's 4 methods with dispersion agree on the sign, and span 0.42 eV, or 24% of r²SCAN+rVV10's value. RPBE, without dispersion, has the same sign as r²SCAN+rVV10.", "zero_point_term_to_add_eV": {"r²SCAN+rVV10": 0.03}}], "rate_constants": {"about": "log₁₀ of rates in s⁻¹ over one saddle at one site, by harmonic transition-state theory. Each takes its method's energies, and r²SCAN+rVV10's quantum vibrations of the atoms that the zero-point terms cover, with those under 50 cm⁻¹ raised to that. The spread is that of the methods with dispersion. It isn't the whole error, since tunnelling, other paths, anharmonic motion and the other atoms' entropy are left out. None is given where a barrier is too low for the theory, or from a molecule that the method binds by under 3kT. They haven't been checked against measurements, and aren't rates of growth or etching.", "tables": [{"of": "From the gas over the saddle. It's for a free site and an ideal gas at 1 Torr, and holds while adsorbed molecules mostly desorb again. None is given where they would mostly fill the site.", "rates": [{"celsius": 400, "log10_per_second": {"r²SCAN+rVV10": -6.2, "CCSD(T) on a cluster": -6.5, "HSE06-D3(BJ)": -5.4, "rev-vdW-DF2": -6.3, "RPBE": -11.5, "ωB97M-V": -6.0}, "spread_in_decades": 1.1}, {"celsius": 600, "log10_per_second": {"r²SCAN+rVV10": -4.3, "CCSD(T) on a cluster": -4.5, "HSE06-D3(BJ)": -3.7, "rev-vdW-DF2": -4.4, "RPBE": -8.3, "ωB97M-V": -4.1}, "spread_in_decades": 0.8}, {"celsius": 800, "log10_per_second": {"r²SCAN+rVV10": -3.1, "CCSD(T) on a cluster": -3.2, "HSE06-D3(BJ)": -2.6, "rev-vdW-DF2": -3.1, "RPBE": -6.3, "ωB97M-V": -2.9}, "spread_in_decades": 0.6}, {"celsius": 1000, "log10_per_second": {"r²SCAN+rVV10": -2.2, "CCSD(T) on a cluster": -2.3, "HSE06-D3(BJ)": -1.7, "rev-vdW-DF2": -2.2, "RPBE": -4.9, "ωB97M-V": -2.0}, "spread_in_decades": 0.6}]}, {"of": "From the adsorbed complex over the saddle. The molecule can desorb instead, so this doesn't rank gases by how readily they react.", "rates": [{"celsius": 400, "log10_per_second": {"r²SCAN+rVV10": 1.2, "CCSD(T) on a cluster": 0.8, "HSE06-D3(BJ)": 1.1, "rev-vdW-DF2": 1.4, "RPBE": null, "ωB97M-V": 0.8}, "spread_in_decades": 0.6}, {"celsius": 600, "log10_per_second": {"r²SCAN+rVV10": 3.7, "CCSD(T) on a cluster": 3.4, "HSE06-D3(BJ)": 3.7, "rev-vdW-DF2": 3.9, "RPBE": null, "ωB97M-V": 3.4}, "spread_in_decades": 0.5}, {"celsius": 800, "log10_per_second": {"r²SCAN+rVV10": 5.3, "CCSD(T) on a cluster": 5.1, "HSE06-D3(BJ)": 5.3, "rev-vdW-DF2": 5.5, "RPBE": null, "ωB97M-V": 5.1}, "spread_in_decades": 0.4}, {"celsius": 1000, "log10_per_second": {"r²SCAN+rVV10": 6.4, "CCSD(T) on a cluster": 6.2, "HSE06-D3(BJ)": 6.4, "rev-vdW-DF2": 6.5, "RPBE": null, "ωB97M-V": 6.2}, "spread_in_decades": 0.3}]}, {"of": "Backwards from the path's end over the saddle.", "rates": [{"celsius": 400, "log10_per_second": {"r²SCAN+rVV10": -8.2, "CCSD(T) on a cluster": -9.4, "HSE06-D3(BJ)": -8.4, "rev-vdW-DF2": -6.1, "RPBE": -7.6, "ωB97M-V": -8.8}, "spread_in_decades": 3.3}, {"celsius": 600, "log10_per_second": {"r²SCAN+rVV10": -3.5, "CCSD(T) on a cluster": -4.4, "HSE06-D3(BJ)": -3.7, "rev-vdW-DF2": -1.9, "RPBE": -3.0, "ωB97M-V": -3.9}, "spread_in_decades": 2.5}, {"celsius": 800, "log10_per_second": {"r²SCAN+rVV10": -0.5, "CCSD(T) on a cluster": -1.3, "HSE06-D3(BJ)": -0.7, "rev-vdW-DF2": 0.8, "RPBE": -0.2, "ωB97M-V": -0.9}, "spread_in_decades": 2.1}, {"celsius": 1000, "log10_per_second": {"r²SCAN+rVV10": 1.5, "CCSD(T) on a cluster": 0.9, "HSE06-D3(BJ)": 1.4, "rev-vdW-DF2": 2.6, "RPBE": 1.8, "ωB97M-V": 1.2}, "spread_in_decades": 1.7}]}]}, "states": {"about": "All of these are r²SCAN+rVV10's, unless a key names another method. An atom's number is its place in the cell, and a bonded neighbour is any atom within about 1.3 times the sum of the covalent radii, which at a saddle can be a mere contact. Energies count from the surface before the step, with any arriving gas far away. An imaginary wavenumber is from DFT's curvature along a direction that the optimiser's model gave, so its size is a lower limit. Stiff vibrations are the harmonic ones above 1300 cm⁻¹, of the atoms around the reacting bonds alone. Bader's charges are left out where their basins were doubtful, and on a slab with covalent bonds between like atoms, where their signs can mislead. Löwdin's are on another scale, and are too positive by the electrons that their orbitals miss, as their mean shows. A slab's gap and edges are those of the whole thin slab at its k-points, surface states and underside included, so they aren't the material's own. Those points omit Γ, so they can overstate even the slab's gap, and serve only to compare states. Where a molecule has no bound empty level, its LUMO is a state of its box. The dipole is the whole cell's, and is positive where its positive end is on top.", "in_order": [{"state": "the surface before the step", "is": "a minimum", "bonded_neighbours_Å": {"Ge11": "Si23 2.38, Si27 2.38, Ge12 2.48", "Ge12": "Si24 2.47, Si28 2.47, Ge11 2.48"}, "loewdin_charges_e": {"Ge11": 0.19, "Ge12": -0.16, "mean of all atoms": 0.04}, "gap_eV": {"r²SCAN+rVV10": 1.22, "HSE06-D3(BJ)": 1.64}, "band_edges_from_the_vacuum_eV": {"r²SCAN+rVV10": {"highest_filled": -5.28, "lowest_empty": -4.06}, "HSE06-D3(BJ)": {"highest_filled": -5.48, "lowest_empty": -3.83}}, "dipole_e_Å": 0.16}, {"state": "the arriving gas", "is": "a molecule of SiCH₆", "lengths_Å": {"Si159–C160": 1.87}, "stiff_vibrations_per_cm": [1457, 1458, 2216, 2217, 2221, 3039, 3117, 3118], "bonded_neighbours_Å": {"Si159": "H166 1.48, H165 1.48, H164 1.48, C160 1.87", "C160": "H162 1.09, H163 1.09, H161 1.09, Si159 1.87"}, "loewdin_charges_e": {"Si159": 0.74, "C160": -0.77, "mean of all atoms": 0.04}, "homo_lumo_gap_eV": {"r²SCAN+rVV10": 8.06, "HSE06-D3(BJ)": 8.33}}, {"state": "the adsorbed complex", "is": "a minimum off the path, the lowest that was found with the gas whole, which may lie at another site", "energy_eV": -0.48, "lengths_Å": {"Si159–C160": 1.85, "H164–Ge11": 1.91, "Si159–Ge11": 3.23}, "stiff_vibrations_per_cm": [1437, 1442, 1898, 2231, 2247, 3027, 3108, 3118], "bonded_neighbours_Å": {"Ge11": "H164 1.91, Si23 2.40, Si27 2.40, Ge12 2.52", "Si159": "H166 1.48, H165 1.48, H164 1.54, C160 1.85", "C160": "H161 1.09, H163 1.09, H162 1.09, Si159 1.85", "H164": "Si159 1.54, Ge11 1.91"}, "loewdin_charges_e": {"Ge11": 0.17, "Si159": 0.82, "C160": -0.75, "H164": -0.1, "mean of all atoms": 0.04}, "gap_eV": {"r²SCAN+rVV10": 1.61, "HSE06-D3(BJ)": 2.04}, "dipole_e_Å": 0.49, "other_bonds_since_the_reactants": "Ge11–H164 formed"}, {"state": "the path's start", "is": "a minimum", "energy_eV": -0.25, "lengths_Å": {"Si159–Ge11": 4.48, "C160–Ge12": 3.67, "Si159–C160": 1.87}}, {"state": "the saddle", "is": "a saddle", "energy_eV": 1.01, "lengths_Å": {"Si159–Ge11": 3.19, "C160–Ge12": 2.23, "Si159–C160": 2.36}, "angles_deg": {"C160–Si159–Ge11": 110, "Si159–C160–Ge12": 67}, "imaginary_wavenumber_per_cm": 322, "stiff_vibrations_per_cm": [1417, 1443, 2188, 2209, 2259, 3026, 3112, 3161], "bonded_neighbours_Å": {"Ge11": "Si23 2.47, Si27 2.47, Ge12 2.76", "Ge12": "C160 2.23, Si28 2.39, Si24 2.40, Si159 2.54, Ge11 2.76", "Si159": "H164 1.48, H166 1.48, H165 1.49, C160 2.36, Ge12 2.54", "C160": "H162 1.09, H161 1.09, H163 1.09, Ge12 2.23, Si159 2.36"}, "loewdin_charges_e": {"Ge11": -0.12, "Ge12": 0.1, "Si159": 0.67, "C160": -0.61, "mean of all atoms": 0.04}, "gap_eV": {"r²SCAN+rVV10": 1.61, "HSE06-D3(BJ)": 2.08}, "dipole_e_Å": 0.44}, {"state": "the path's end", "is": "a minimum", "energy_eV": -1.73, "lengths_Å": {"Si159–Ge11": 2.37, "C160–Ge12": 1.97, "Si159–C160": 4.05}, "stiff_vibrations_per_cm": [1450, 1454, 2202, 2212, 2215, 3031, 3125, 3130], "bonded_neighbours_Å": {"Ge11": "Si159 2.37, Si27 2.39, Si23 2.39, Ge12 2.50", "Ge12": "C160 1.97, Si24 2.39, Si28 2.40, Ge11 2.50", "Si159": "H166 1.49, H164 1.49, H165 1.49, Ge11 2.37", "C160": "H162 1.09, H163 1.09, H161 1.09, Ge12 1.97"}, "loewdin_charges_e": {"Ge11": -0.1, "Ge12": 0.26, "Si159": 0.43, "C160": -0.67, "mean of all atoms": 0.04}, "gap_eV": {"r²SCAN+rVV10": 1.99, "HSE06-D3(BJ)": 2.44}, "dipole_e_Å": 0.31}]}, "structures": {"about": "Positions in Å of the reacting groups and the atoms that hold them, with the vacuum along +z. The slab is periodic in its plane, so two bonded atoms may be printed a cell apart. The minima and saddles are r²SCAN+rVV10's.", "the path's start": "Ge11 8.10 7.68 15.39; Ge12 10.46 7.69 14.65; Si23 7.79 5.82 13.81; Si24 11.44 5.71 13.75; Si27 7.79 9.55 13.82; Si28 11.43 9.67 13.75; Si159 11.23 9.04 18.28; C160 12.78 8.61 17.34; H161 12.64 7.74 16.68; H162 13.12 9.44 16.72; H163 13.58 8.36 18.03; H164 10.75 7.87 19.07; H165 11.50 10.17 19.21; H166 10.13 9.45 17.37", "the saddle": "Ge11 8.11 7.66 15.40; Ge12 10.83 7.71 14.94; Si23 7.80 5.82 13.80; Si24 11.39 5.71 13.73; Si27 7.81 9.53 13.81; Si28 11.42 9.67 13.72; Si159 10.54 8.00 17.45; C160 12.58 7.69 16.32; H161 13.17 7.43 15.44; H162 12.92 8.65 16.69; H163 12.72 6.89 17.05; H164 9.95 6.68 17.77; H165 11.53 8.32 18.51; H166 9.62 9.16 17.41", "the path's end": "Ge11 8.37 7.69 15.05; Ge12 10.87 7.69 15.05; Si23 7.79 5.75 13.77; Si24 11.43 5.75 13.76; Si27 7.79 9.63 13.76; Si28 11.43 9.63 13.77; Si159 7.56 7.74 17.28; C160 11.59 7.68 16.88; H161 12.68 7.67 16.84; H162 11.26 8.57 17.41; H163 11.24 6.79 17.41; H164 7.94 6.49 17.99; H165 8.17 8.90 17.99; H166 6.08 7.88 17.31"}, "run_times": ["relaxations with the learned potential PET-MAD and D3(BJ) (158 atoms): 49 s on 8 vCPUs (AMD EPYC).", "search for the step's paths with the learned potential PET-MAD and D3(BJ) (166 atoms): 2,548 s on 16 vCPUs (Intel Xeon).", "r²SCAN+rVV10 relaxation in our DFT code, with the learned potential PET-MAD choosing the steps, 4 runs (158 to 166 atoms): 65 to 113 s each on 16 vCPUs (AMD EPYC).", "r²SCAN+rVV10 single point in our DFT code, with a search for lower electronic states, 7 runs (158 to 166 atoms): 97 to 184 s each on 16 vCPUs (AMD EPYC, Intel Xeon).", "r²SCAN+rVV10 relaxation of a molecule in our DFT code, with the learned potential PET-MAD choosing the steps (8 atoms): 19 s on 8 vCPUs (AMD EPYC).", "r²SCAN+rVV10 single point of a molecule in our DFT code, with a search for lower electronic states (8 atoms): 18 s on 8 vCPUs (AMD EPYC).", "r²SCAN+rVV10 search for saddles and their ends in our DFT code, with the learned potential PET-MAD choosing the steps (166 atoms): 1,905 s on 16 vCPUs (AMD EPYC).", "rev-vdW-DF2 single point of a molecule in our DFT code, with a search for lower electronic states (8 atoms): 14 s on 8 vCPUs (AMD EPYC).", "RPBE single point of a molecule in our DFT code, with a search for lower electronic states (8 atoms): 9 s on 8 vCPUs (AMD EPYC).", "HSE06-D3(BJ) single point of a molecule in our DFT code, with a search for lower electronic states (8 atoms): 14 s on 8 vCPUs (AMD EPYC).", "ωB97M-V single point of a molecule in our DFT code, with a search for lower electronic states (8 atoms): 40 s on 8 vCPUs (AMD EPYC).", "rev-vdW-DF2 single point in our DFT code, with a search for lower electronic states (158 atoms): 64 s on 16 vCPUs (AMD EPYC).", "RPBE single point in our DFT code, with a search for lower electronic states (158 atoms): 59 s on 16 vCPUs (AMD EPYC).", "HSE06-D3(BJ) single point in our DFT code, with a search for lower electronic states (158 atoms): 24 s on one H200.", "ωB97M-V single point in our DFT code, with a search for lower electronic states (158 atoms): 78 s on one H200.", "rev-vdW-DF2 single points on 3 structures in our DFT code, with a search for lower electronic states (166 atoms): 411 s on 16 vCPUs (Intel Xeon).", "RPBE single points on 3 structures in our DFT code, with a search for lower electronic states (166 atoms): 253 s on 16 vCPUs (AMD EPYC).", "HSE06-D3(BJ) single points on 3 structures in our DFT code, with a search for lower electronic states (166 atoms): 68 s on one H200.", "ωB97M-V single points on 3 structures in our DFT code, with a search for lower electronic states (166 atoms): 254 s on one H100.", "r²SCAN+rVV10 force constants by finite differences in our DFT code, 4 runs (158 to 166 atoms): 391 to 1,976 s each on 16 vCPUs (AMD EPYC, Intel Xeon).", "r²SCAN+rVV10 force constants by finite differences in our DFT code (8 atoms): 98 s on 8 vCPUs (AMD EPYC).", "single points of a molecule or a capped cluster in HSE06-D3(BJ), ωB97M-V, r²SCAN+rVV10, in a triple-zeta basis, in our DFT code, 5 runs (8 to 29 atoms): 5 to 52 s each on 8 vCPUs (AMD EPYC).", "CCSD(T) of a molecule or a capped cluster in a triple-zeta basis, with MP2 in a quadruple-zeta one, in our DFT code, 4 runs (21 to 29 atoms): 73 to 301 s each on 32 vCPUs (AMD EPYC).", "CCSD(T) of a molecule or a capped cluster in a triple-zeta basis, with MP2 in a quadruple-zeta one, in our DFT code (8 atoms): 9 s on 8 vCPUs (AMD EPYC)."]}